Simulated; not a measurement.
{"formula": "NiCO3", "space_group": "R-3c", "property": "the elastic constants, and the bulk, shear and Young's moduli", "method": {"name": "small strains, starting from the crystal as relaxed in vdW-DF-cx", "program": "VASP 6.6.1", "run_in": "vdW-DF-cx", "as_run": ["VASP strained the relaxed crystal, in vdW-DF-cx."], "by_quantity": ["bulk modulus: vdW-DF-cx, Hill's mean"], "in_general": "The cell is strained slightly along each independent direction, its atoms are relaxed, and the elastic constants are read from the stresses, in the ground state's own method and magnetic order. The moduli are Hill's means for a dense polycrystal at 0 K. They say how a perfect crystal gives at first, and nothing of when it yields or breaks. Our DFT code, VASP or ABINIT gives the forces and stresses, and our own scripts fit the constants to them. Outside our DFT code they also relax the atoms, and they correct VASP's stress for its cutoff."}, "notes": ["VASP strained the relaxed crystal, in vdW-DF-cx."], "structure": {"cell": {"a": 4.591, "c": 14.512}, "sites": [["Ni", "6b", 0, 0, 0], ["C", "6a", 0, 0, 0.25], ["O", "18e", 0.2819, 0, 0.25]], "relaxed_in": "vdW-DF-cx", "starting_structure": "a measured one from the Crystallography Open Database"}, "values": {"bulk_modulus_in_GPa": 142, "shear_modulus_in_GPa": 75, "Young's_modulus_in_GPa": 191}, "notes_on_the_results": {"notes": ["Elastic constants in GPa (atoms relaxed under strains of about 1%, x along a and y in the plane of a and b): C₁₁ = 302, C₁₂ = 105, C₁₃ = 88.3, C₃₃ = 170, C₄₄ = 67.7, C₁₄ = 24.2.", "A polycrystal, by Hill's mean: bulk modulus 142 GPa, shear modulus 74.9 GPa, Young's modulus 191 GPa, Poisson's ratio 0.28."]}, "run_times": {"this_calculation": ["The learned potential PET-OMat, finite-difference Hessian to precondition DFT's relaxation, 5 runs (10 atoms): 10 to 11 s each on 4 vCPUs (AMD EPYC), summing to 51 s.", "VASP, vdW-DF-cx relaxation in a fixed cell for the elastic constants, 5 runs (10 atoms, 200 k-points, spin-polarised): from 2.9 min (2 steps) to 5.8 min (3 steps) on 16 vCPUs, summing to 23 min.", "Together these used 6.3 vCPU-hours."]}}